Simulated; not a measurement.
{"material": "amorphous Ta₀.₈Ba₀.₂O₂.₂ on SiGe₃", "family": "amorphous insulators on silicon, germanium and other cubic channels", "design": {"channel": "SiGe3", "host": "Ta", "guest": "Ba", "share": 0.2, "nitrogen": 0}, "what": "one cell of amorphous Ta₀.₈Ba₀.₂O₂.₂", "formula": "Ba6Ta24O66", "method": "Quenched from the melt with the learned potential PET-MAD, which also gave the vibrations, and relaxed with its cell in r²SCAN (our DFT code). The gap with vibrations is from one snapshot, so its difference from the gap at rest is noisy. A gap is at Γ. It passes over one filled level for every 20 anions, and up to as many empty ones that are spread over fewer than ten atoms. The optical permittivity is from r²SCAN in VASP.", "check_against_measurements": {"summary": "This method failed its check, against internal photoemission from one group on 12 channels and photoemission from seven groups on silicon. Between channels, a change in the insulator's conduction edge over the channel's valence edge was 0.68 eV off (root mean square), where 0.5 was allowed and predicting no change gives 0.70. A change of insulator was 0.69 eV off for electrons, against 0.64, and 0.87 for holes, against 0.92. Without silica, both were about twice as far off as predicting no change. Against internal photoemission, the conduction edges of insulators other than silica lay 0.5 eV too low on silicon, on average, and 0.5 eV too high on germanium. Barriers for holes were 0.7 eV too high on average, and Al₂O₃'s and HfO₂'s on silicon 0.9 to 2.3 eV too high. Nine of the alloy channels weren't compared, SiGe among them. The channel's gap, which the barrier for electrons subtracts, is unchecked, as are the density, the permittivity and the bonds.", "properties": {}}, "caveats": ["By our own rule, a cell is partly crystallised if its cations' strongest Bragg peak is over half a perfect crystal's. Glassy ones have 0.15 to 0.4 of it, and some lie between.", "The hybrid's gaps of these glasses can miss those of real films by about 2 eV either way. Silica's is 9.9 eV against a measured 8.9 (Afanas'ev and Stesmans, 2000)."], "quench_ps": 13.8, "partly_crystallised": false, "density_g_cm3": 6.443, "optical_permittivity_zz": 3.624, "gap_ev": {"r2scan": 4.07, "hse06": 5.135, "dielectric_dependent_pbe0": 6.146, "dielectric_dependent_pbe0_with_vibrations": 5.864}, "cations": {"Ba": {"anions_around": 7.333, "median_bond_angstrom": 2.778}, "Ta": {"anions_around": 5.792, "median_bond_angstrom": 1.972}}, "largest_force_left_ev_angstrom": 0.049, "structure_from_learned_potential": {"lattice_angstrom": [[11.668, 0.0, 0.0], [0.0, 11.668, 0.0], [0.0, 0.0, 11.668]], "sites_fractional": [["O", 0.8783, 0.5882, 0.9656], ["Ta", 0.9019, 0.2151, 0.6451], ["O", 0.0239, 0.2037, 0.5629], ["O", 0.2185, 0.5416, 0.098], ["Ta", 0.9332, 0.6116, 0.4473], ["Ta", 0.1858, 0.6234, 0.9599], ["O", 0.389, 0.8307, 0.8124], ["O", 0.9024, 0.3605, 0.0024], ["O", 0.0624, 0.7191, 0.9645], ["O", 0.0241, 0.711, 0.5578], ["Ta", 0.4367, 0.6925, 0.8895], ["O", 0.9442, 0.0192, 0.2758], ["Ta", 0.4828, 0.4641, 0.544], ["O", 0.6459, 0.0078, 0.9565], ["O", 0.048, 0.1905, 0.1443], ["Ta", 0.9322, 0.4608, 0.8763], ["Ta", 0.8821, 0.7205, 0.8588], ["O", 0.9649, 0.8423, 0.7879], ["Ta", 0.4295, 0.941, 0.49], ["O", 0.3332, 0.7972, 0.4829], ["O", 0.5532, 0.5591, 0.3848], ["Ba", 0.6581, 0.1988, 0.3963], ["O", 0.5669, 0.02, 0.5365], ["O", 0.5552, 0.771, 0.9714], ["O", 0.8152, 0.1552, 0.0119], ["O", 0.6374, 0.3174, 0.0321], ["O", 0.343, 0.5436, 0.4659], ["O", 0.9603, 0.4905, 0.5547], ["O", 0.4355, 0.5415, 0.9744], ["O", 0.7249, 0.9827, 0.7464], ["Ba", 0.3269, 0.9088, 0.1711], ["O", 0.5388, 0.6269, 0.7851], ["O", 0.5036, 0.1715, 0.215], ["O", 0.9143, 0.1104, 0.7891], ["O", 0.5552, 0.582, 0.1564], ["O", 0.502, 0.654, 0.567], ["O", 0.2113, 0.9652, 0.8964], ["O", 0.6454, 0.8154, 0.5997], ["O", 0.7872, 0.624, 0.5845], ["Ta", 0.4186, 0.6789, 0.4176], ["Ta", 0.8191, 0.4687, 0.647], ["Ba", 0.5417, 0.3859, 0.8327], ["O", 0.182, 0.7892, 0.6891], ["O", 0.5538, 0.8803, 0.1675], ["O", 0.108, 0.9942, 0.7093], ["Ta", 0.5001, 0.3006, 0.1343], ["O", 0.876, 0.8928, 0.5813], ["Ta", 0.9256, 0.1026, 0.1349], ["Ta", 0.7239, 0.9632, 0.5841], ["O", 0.9445, 0.5936, 0.7622], ["O", 0.5273, 0.8244, 0.3902], ["O", 0.8242, 0.2244, 0.2162], ["O", 0.3931, 0.4307, 0.6673], ["O", 0.8044, 0.8031, 0.9869], ["O", 0.3445, 0.9836, 0.6287], ["Ta", 0.7579, 0.0977, 0.8632], ["Ba", 0.1805, 0.5446, 0.6357], ["O", 0.9435, 0.3579, 0.7388], ["O", 0.796, 0.1108, 0.5684], ["O", 0.3917, 0.4193, 0.1905], ["Ba", 0.1952, 0.3195, 0.0492], ["O", 0.9152, 0.7729, 0.3637], ["O", 0.2805, 0.6285, 0.8287], ["O", 0.1197, 0.8499, 0.2472], ["O", 0.0982, 0.4862, 0.9054], ["O", 0.7291, 0.9466, 0.4061], ["Ta", 0.2631, 0.911, 0.7471], ["O", 0.7715, 0.461, 0.8047], ["O", 0.4094, 0.2706, 0.0097], ["O", 0.7982, 0.5439, 0.3749], ["O", 0.7955, 0.4885, 0.1558], ["O", 0.7957, 0.3285, 0.5725], ["O", 0.5095, 0.3293, 0.4769], ["Ta", 0.6431, 0.6674, 0.6568], ["O", 0.6922, 0.2175, 0.8003], ["Ta", 0.6651, 0.8744, 0.0363], ["O", 0.985, 0.0077, 0.0085], ["Ta", 0.778, 0.3358, 0.1093], ["O", 0.1183, 0.1856, 0.8887], ["O", 0.3238, 0.7177, 0.0295], ["O", 0.6345, 0.4861, 0.6261], ["O", 0.0876, 0.9304, 0.4898], ["Ta", 0.6695, 0.5368, 0.2723], ["Ta", 0.6651, 0.8554, 0.2909], ["Ta", 0.0256, 0.8562, 0.6286], ["Ta", 0.0157, 0.8967, 0.3508], ["O", 0.712, 0.708, 0.2556], ["Ba", 0.944, 0.6695, 0.1598], ["O", 0.3722, 0.6821, 0.2584], ["O", 0.3717, 0.0154, 0.3724], ["O", 0.6379, 0.3739, 0.2423], ["O", 0.0369, 0.5722, 0.3435], ["Ta", 0.0653, 0.046, 0.8688], ["O", 0.7432, 0.7176, 0.785], ["Ta", 0.3944, 0.5723, 0.1325], ["O", 0.7584, 0.926, 0.1691]]}, "structure_after_r2scan": {"lattice_angstrom": [[11.076, 0.081, -0.054], [0.081, 12.189, -0.198], [-0.054, -0.198, 11.884]], "sites_fractional": [["O", 0.8762, 0.5856, 0.9586], ["Ta", 0.9032, 0.2212, 0.6499], ["O", 0.0301, 0.1983, 0.5705], ["O", 0.2049, 0.5521, 0.0964], ["Ta", 0.9268, 0.6167, 0.4494], ["Ta", 0.1911, 0.6219, 0.9532], ["O", 0.3999, 0.8341, 0.8176], ["O", 0.9234, 0.3703, 0.9985], ["O", 0.0617, 0.715, 0.9583], ["O", 0.0196, 0.7126, 0.5581], ["Ta", 0.4398, 0.705, 0.8973], ["O", 0.9362, 0.0388, 0.2655], ["Ta", 0.4804, 0.4629, 0.5365], ["O", 0.6837, 0.0007, 0.9881], ["O", 0.0915, 0.1763, 0.1416], ["Ta", 0.9329, 0.4631, 0.8721], ["Ta", 0.8924, 0.7166, 0.8572], ["O", 0.9753, 0.8279, 0.7823], ["Ta", 0.4372, 0.9244, 0.4868], ["O", 0.3287, 0.7927, 0.4696], ["O", 0.5447, 0.5499, 0.3771], ["Ba", 0.6553, 0.1909, 0.3851], ["O", 0.5729, 0.0184, 0.5198], ["O", 0.5665, 0.7755, 0.9858], ["O", 0.8236, 0.1804, 0.0177], ["O", 0.6463, 0.3374, 0.0285], ["O", 0.3294, 0.5453, 0.4632], ["O", 0.955, 0.4971, 0.5514], ["O", 0.4126, 0.5498, 0.9668], ["O", 0.7083, 0.9968, 0.7592], ["Ba", 0.2967, 0.8837, 0.1954], ["O", 0.5376, 0.634, 0.7874], ["O", 0.5061, 0.1888, 0.1982], ["O", 0.9097, 0.1227, 0.7911], ["O", 0.5549, 0.5474, 0.1418], ["O", 0.5002, 0.6477, 0.5615], ["O", 0.2171, 0.9705, 0.8886], ["O", 0.6115, 0.8322, 0.6197], ["O", 0.7733, 0.6282, 0.5872], ["Ta", 0.4121, 0.6671, 0.4155], ["Ta", 0.8116, 0.4703, 0.6425], ["Ba", 0.5349, 0.3963, 0.8303], ["O", 0.1922, 0.7955, 0.6741], ["O", 0.5826, 0.8847, 0.1912], ["O", 0.1047, 0.9898, 0.7048], ["Ta", 0.5028, 0.3148, 0.1265], ["O", 0.8543, 0.8794, 0.605], ["Ta", 0.9458, 0.1201, 0.1338], ["Ta", 0.7176, 0.9721, 0.6038], ["O", 0.9433, 0.5886, 0.7581], ["O", 0.5426, 0.8063, 0.3999], ["O", 0.8581, 0.2441, 0.2136], ["O", 0.3859, 0.4343, 0.6565], ["O", 0.8221, 0.7952, 0.9882], ["O", 0.3574, 0.972, 0.627], ["Ta", 0.7589, 0.1036, 0.8797], ["Ba", 0.1742, 0.5463, 0.6434], ["O", 0.9512, 0.3609, 0.7349], ["O", 0.7927, 0.109, 0.5819], ["O", 0.3752, 0.4199, 0.1819], ["Ba", 0.1914, 0.33, 0.0395], ["O", 0.8661, 0.7603, 0.3722], ["O", 0.2809, 0.6505, 0.8233], ["O", 0.0676, 0.8437, 0.2548], ["O", 0.1106, 0.4905, 0.8892], ["O", 0.7592, 0.9411, 0.4027], ["Ta", 0.2716, 0.91, 0.7431], ["O", 0.7685, 0.4587, 0.7995], ["O", 0.4147, 0.2884, 0.9969], ["O", 0.7935, 0.5331, 0.3835], ["O", 0.8122, 0.4881, 0.1602], ["O", 0.7965, 0.3277, 0.5735], ["O", 0.51, 0.3332, 0.467], ["Ta", 0.6345, 0.6875, 0.6612], ["O", 0.669, 0.2101, 0.8289], ["Ta", 0.6875, 0.8673, 0.0563], ["O", 0.9799, 0.0251, 0.9949], ["Ta", 0.7939, 0.3423, 0.1069], ["O", 0.1314, 0.1871, 0.8791], ["O", 0.3233, 0.7229, 0.0326], ["O", 0.6316, 0.4808, 0.623], ["O", 0.0362, 0.9264, 0.4785], ["Ta", 0.6733, 0.5256, 0.2705], ["Ta", 0.6873, 0.8271, 0.3083], ["Ta", 0.0229, 0.8542, 0.6252], ["Ta", 0.95, 0.9029, 0.3442], ["O", 0.6967, 0.6817, 0.2436], ["Ba", 0.9481, 0.6676, 0.1582], ["O", 0.3728, 0.6744, 0.2552], ["O", 0.3737, 0.9944, 0.373], ["O", 0.6516, 0.3671, 0.2387], ["O", 0.039, 0.5885, 0.3478], ["Ta", 0.071, 0.0552, 0.8622], ["O", 0.7445, 0.7288, 0.7853], ["Ta", 0.3878, 0.5668, 0.1296], ["O", 0.8042, 0.8703, 0.1893]]}, "run_times": ["r²SCAN and HSE06 on the channel's crystal in our DFT code (8 atoms): 227 s on 16 vCPUs (AMD EPYC).", "melt, quench and vibrations of the glass with PET-MAD, 6 runs (96 atoms): 2,279 to 2,693 s each on 4 vCPUs (AMD EPYC).", "r²SCAN relaxation of the glass in our DFT code, 6 runs (96 atoms): 522 to 779 s each on 16 vCPUs (AMD EPYC, Intel Xeon).", "levels of the glass in our DFT code, once with HSE06 and twice with dielectric-dependent PBE0, 6 runs (96 atoms): 203 to 395 s each on 16 vCPUs (AMD EPYC).", "melt and quench of the insulator on the channel with PET-MAD, 10 runs (216 atoms): 884 to 1,114 s each on 16 vCPUs (AMD EPYC, Intel Xeon).", "r²SCAN relaxation of the stack in our DFT code, 10 runs (216 atoms): 244 to 670 s each on 16 vCPUs (AMD EPYC, Intel Xeon)."]}